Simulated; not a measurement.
{"formula": "Ca2FeAsO6", "space_group": "P4mm", "property": "surface energy and band edges", "of": {"face": "(0 0 1)", "terminations": ["half a plane of Ca, with 4 O at 1.53 Å beneath it as cut", "half a plane of Ca, with O at 0.63 Å beneath it as cut"]}, "method": {"name": "r²SCAN+U (U = 2.5 eV on Fe) on a slab", "program": "dft"}, "notes": ["The cut leaves half of one plane on each side, and a face that ends in a whole plane can have very different values.", "The cut breaks 30.4 Ca–O (2.38 to 2.70 Å) bonds per nm², for the two new faces together.", "The slab's two sides differ, so its energy and stress are their means, and any pair of numbers is in the order of the terminations.", "With a U, the d or f electrons at a face may have several states, and no other was sought.", "The slab is bare and stoichiometric. A learned potential (PET-OMat) chose its cut.", "The remaining notes are on the crystal's structure and ground state.", "In our tests on oxides, the gap in r²SCAN with a U missed measured ones by 0.5 eV on average, and was about as often too wide as too narrow.", "r²SCAN+U can choose the wrong magnetic order, or give one to a crystal that really has none."], "caution": "Some of these results are doubtful; see the notes after them.", "values": {"mean_surface_energy_J_per_m2": null, "ionisation_energy_eV": null, "electron_affinity_eV": null}, "structure": {"cell": {"a": 5.131, "c": 4.551}, "sites": [["Ca", "2c", 0.5, 0, 0], ["Fe", "1a", 0, 0, 0.4586], ["As", "1b", 0.5, 0.5, 0.4426], ["O", "1a", 0, 0, 0.862], ["O", "1b", 0.5, 0.5, 0.8179], ["O", "4d", 0.2627, 0.2627, 0.3371]], "relaxed_in": "r²SCAN+U (U = 2.5 eV on Fe)", "starting_structure": "a calculated one from the Alexandria database", "slab": {"atoms": 100, "thickness_A": 22.8, "surface_cell": {"a": 7.26, "b": 7.26, "gamma": 90.0}}}, "ground_state": {"method": "r²SCAN+U", "program": "dft", "energy_above_hull_meV_per_atom": 126, "magnetic_order": "antiferromagnetic"}, "notes_on_the_results": {"notes": ["As cut, the slab has an electric field inside, from a polar cut or from charge that passes between its sides, and it wasn't relaxed. Another termination of this face needn't have one. Such a field tilts a slab's levels, and makes its energy depend on its thickness. So its figures are unreliable, and none is given as a value."], "on_the_method": {"known_error": "None applies, since it gives no value."}}, "run_times": {"this_property": ["The learned potential PET-OMat, first guess at the structure, which DFT may not use (20 atoms): 12 s on 4 vCPUs (AMD EPYC).", "The learned potential PET-OMat, screening and relaxations of candidate slabs, 5 runs: from 1.8 min (at most 96 atoms, 1 face) to 16 min (at most 200 atoms, 7 faces) on 16 vCPUs, summing to 29 min.", "r²SCAN+U relaxation in a fixed cell, 4 runs (spin-polarised, cell with vacuum): from 85 s (60 atoms, 6 k-points, 7 steps) to 5.4 min (80 atoms, 9 k-points, 9 steps) on 16 vCPUs (Intel Xeon), summing to 14 min.", "r²SCAN+U single point, 10 runs (spin-polarised): from 31 s (60 atoms, 9 k-points, cell with vacuum) to 14 min (100 atoms, 64 k-points, cell with vacuum) on 16 vCPUs, summing to 31 min.", "r²SCAN+U single point, 4 runs (20 atoms, spin-polarised): from 26 s (54 k-points) to 58 s (63 k-points) on 4 vCPUs (Intel Xeon), summing to 2.5 min.", "r²SCAN+U single point with band energies, 2 runs (9 k-points, spin-polarised, cell with vacuum): 4.5 min (80 atoms, bands at 20 k-points) and 7.7 min (100 atoms, bands at 17 k-points) on 16 vCPUs (Intel Xeon).", "r²SCAN+U single point with band energies (20 atoms, 3×3×3 k-mesh, bands at 1 k-point, spin-polarised): 18 s on 4 vCPUs (Intel Xeon).", "HSE06 single point with band energies (20 atoms, 3×3×3 k-mesh, bands at 3 k-points, spin-polarised): 78 s on 16 vCPUs (Intel Xeon).", "Together these used 23 vCPU-hours.", "These runs were for 4 cuts of its faces together."]}}